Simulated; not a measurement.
{"conductor": "Os2Al3 (Os2Al3 type)", "space_group": "I4/mmm (139)", "shape": "a free-standing (110) film", "atoms_in_the_bare_cut's_repeat": "Al15Os10", "nominal_thickness_nm_at_r²SCAN's_lattice": 1.1, "series": ["The (110) films of Os2Al3 (Os2Al3 type)", "Conductors' bare films of about 1.15 nm in thickness"], "about": "The ballistic conductance counts the channels that are open along the current, with the atoms at rest. It's the most that this perfect periodic structure could pass, with ideal contacts, and isn't a resistivity: a real line conducts far less once it's longer than a mean free path, and roughness can scatter its surface's states most.", "method": "Plane-wave PAW DFT in VASP, in r²SCAN, PBEsol, RPBE and PBEsol+SOC, at 450 eV, with the datasets Al and Os, about 15 Å of vacuum and no dipole correction. The structure is r²SCAN's, and in PBEsol and RPBE it's scaled evenly to that method's own bulk volume, without being relaxed again. PBEsol+SOC adds spin–orbit coupling to PBEsol's converged potential, without further self-consistency. The self-consistent run, which gives the work function, has a Gaussian smearing of 0.06 eV, and k-points that span 60 Å or more. In its fixed potential we took the bands and their slopes at 88 k-points in r²SCAN. Our own script then continued each level linearly across its cell of that mesh, found the chemical potential at 300 K, and averaged the number of open channels over the electrons' energies. The bulk's values are calculated likewise, along the same direction. The nominal thickness is that of a layer that holds the conductor's atoms at the bulk's mean volume for an atom. The excess energy is at 0 K, over as much of the bulk crystal as its atoms make. 1 fΩ m² is 10⁻¹⁵ Ω m², and one quantum is 77.5 µS.", "structure_found_by": "It's a flat cut through the crystal. It keeps r²SCAN's bulk lattice along its plane, in the shortest repeat. PBEsol relaxed all its atoms, both as cut and from a shaken start with no symmetry. The shaken one ended no lower, to within 8 meV, so r²SCAN then relaxed the other. Longer repeats and other packings weren't searched, so it needn't be the lowest form, and a real film might reconstruct or break up. r²SCAN's relaxation has 0.1 eV of smearing, and k-points that span 40 Å or more. With those it also tried a start with parallel moments and one with mixed signs. No moment of 0.1 μB stayed that lowers the cell by 3 meV, so the final runs start with no spin.", "tests": "Our sums gave free electrons' exact conductance within 1% in one, two and three dimensions, but they can miscount at a node or a small gap, usually upwards, unless the mesh there is very fine. Several metals' bulk conductances are within about 1% of those that a second code, our DFT code, gave by another method, and CoSi's and CuAl2's within 3%. A finer mesh moved most tested bulks' by at most about 1%. In seven films, of Cu, Ru, Mo, NiAl, MoP, CoSi and NbAs, a cutoff of 600 eV, 5 Å more vacuum, denser k-points or a finer mesh for the bands moved r²SCAN's conductance by at most 1.1%, its excess energy by 0.4% and its work function by 0.03 eV (0.7%). ", "lab_check": "The conductance hasn't been checked against measurements. The work functions missed our check, on 24 clean faces of ten elements, in films of 1.5 nm or more, against Derry, Kern and Worth's recommended values (as arXiv:1902.07811 quotes them). On average r²SCAN's were 0.28 eV (5.9%) off, PBEsol's 0.20 eV (4.2%) and RPBE's 0.41 eV (8.7%), mostly too low, where our mark was 5%. Their changes between faces were 38 to 43% off, against a mark of 35%, though about 89% had the right sign.", "results": {"r²SCAN": {"ballistic_conductance_along": {"[1-10]": {"in_quanta_of_2e2_over_h_per_nm_of_width": 7.83, "per_area_of_the_cross_section_per_fOhm_m2": 0.553, "the_bulk's_per_fOhm_m2": 0.558, "over_the_bulk's": 0.99, "quanta_with_the_chemical_potential_shifted_by_eV": {"-0.2": 7.87, "-0.1": 8.86, "+0.1": 6.86, "+0.2": 5.96}, "conductivity_over_the_bulk's_if_all_states_had_one_lifetime": 0.568}, "[1-1-1]": {"in_quanta_of_2e2_over_h_per_nm_of_width": 6.84, "per_area_of_the_cross_section_per_fOhm_m2": 0.483, "the_bulk's_per_fOhm_m2": 0.3, "over_the_bulk's": 1.61, "quanta_with_the_chemical_potential_shifted_by_eV": {"-0.2": 5.84, "-0.1": 6.93, "+0.1": 5.74, "+0.2": 5.07}, "conductivity_over_the_bulk's_if_all_states_had_one_lifetime": 1.18}}, "density_of_states_at_the_chemical_potential_per_eV_and_atom_of_the_conductor": 0.702, "the_bulk's_density_of_states": 0.296, "work_function_eV": 4.84, "excess_energy_eV_per_atom": 0.366, "excess_energy_per_nominal_surface_J_m2": 2.36}, "PBEsol": {"lengths_scaled_by": 0.9995, "ballistic_conductance_along": {"[1-10]": {"in_quanta_of_2e2_over_h_per_nm_of_width": 8.06, "per_area_of_the_cross_section_per_fOhm_m2": 0.569, "the_bulk's_per_fOhm_m2": 0.579, "over_the_bulk's": 0.982, "quanta_with_the_chemical_potential_shifted_by_eV": {"-0.2": 7.5, "-0.1": 8.74, "+0.1": 6.91, "+0.2": 5.87}, "conductivity_over_the_bulk's_if_all_states_had_one_lifetime": 0.558}, "[1-1-1]": {"in_quanta_of_2e2_over_h_per_nm_of_width": 7.08, "per_area_of_the_cross_section_per_fOhm_m2": 0.5, "the_bulk's_per_fOhm_m2": 0.31, "over_the_bulk's": 1.61, "quanta_with_the_chemical_potential_shifted_by_eV": {"-0.2": 6.4, "-0.1": 7.34, "+0.1": 5.75, "+0.2": 5.1}, "conductivity_over_the_bulk's_if_all_states_had_one_lifetime": 1.21}}, "density_of_states_at_the_chemical_potential_per_eV_and_atom_of_the_conductor": 0.763, "the_bulk's_density_of_states": 0.339, "work_function_eV": 4.89, "excess_energy_eV_per_atom": 0.368, "excess_energy_per_nominal_surface_J_m2": 2.37}, "RPBE": {"lengths_scaled_by": 1.0121, "ballistic_conductance_along": {"[1-10]": {"in_quanta_of_2e2_over_h_per_nm_of_width": 7.86, "per_area_of_the_cross_section_per_fOhm_m2": 0.548, "the_bulk's_per_fOhm_m2": 0.557, "over_the_bulk's": 0.984, "quanta_with_the_chemical_potential_shifted_by_eV": {"-0.2": 7.55, "-0.1": 8.61, "+0.1": 6.67, "+0.2": 5.63}, "conductivity_over_the_bulk's_if_all_states_had_one_lifetime": 0.561}, "[1-1-1]": {"in_quanta_of_2e2_over_h_per_nm_of_width": 6.91, "per_area_of_the_cross_section_per_fOhm_m2": 0.482, "the_bulk's_per_fOhm_m2": 0.299, "over_the_bulk's": 1.61, "quanta_with_the_chemical_potential_shifted_by_eV": {"-0.2": 6.27, "-0.1": 7.05, "+0.1": 5.74, "+0.2": 4.94}, "conductivity_over_the_bulk's_if_all_states_had_one_lifetime": 1.23}}, "density_of_states_at_the_chemical_potential_per_eV_and_atom_of_the_conductor": 0.784, "the_bulk's_density_of_states": 0.349, "work_function_eV": 4.67, "excess_energy_eV_per_atom": 0.313, "excess_energy_per_nominal_surface_J_m2": 1.97}, "PBEsol+SOC": {"lengths_scaled_by": 0.9995, "ballistic_conductance_along": {"[1-10]": {"in_quanta_of_2e2_over_h_per_nm_of_width": 7.12, "per_area_of_the_cross_section_per_fOhm_m2": 0.503, "the_bulk's_per_fOhm_m2": 0.554, "over_the_bulk's": 0.907, "quanta_with_the_chemical_potential_shifted_by_eV": {"-0.2": 7.18, "-0.1": 7.45, "+0.1": 5.57, "+0.2": 4.9}, "conductivity_over_the_bulk's_if_all_states_had_one_lifetime": 0.478}, "[1-1-1]": {"in_quanta_of_2e2_over_h_per_nm_of_width": 5.37, "per_area_of_the_cross_section_per_fOhm_m2": 0.379, "the_bulk's_per_fOhm_m2": 0.288, "over_the_bulk's": 1.32, "quanta_with_the_chemical_potential_shifted_by_eV": {"-0.2": 5.26, "-0.1": 5.56, "+0.1": 4.05, "+0.2": 3.43}, "conductivity_over_the_bulk's_if_all_states_had_one_lifetime": 0.787}}, "density_of_states_at_the_chemical_potential_per_eV_and_atom_of_the_conductor": 0.755, "the_bulk's_density_of_states": 0.395}}, "agreement_on_the_conductance_per_area": {"[1-10]": {"range_across_methods_as_percent_of_their_mean": 12, "it_is": "within 3% of the bulk's in at least one method"}, "[1-1-1]": {"range_across_methods_as_percent_of_their_mean": 26, "it_is": "above the bulk's in every method"}}, "inside_the_film": {"about": "In r²SCAN. The shares of the conductance along [1-10] weigh each state by its projections on the atoms' spheres, which favour d orbitals.", "layers": 5, "spacings_of_the_top_layers_in_the_bulk_and_here_A": [[2.196, 2.204], [2.196, 2.19], [2.196, 2.19]], "percent_of_the_conductance_by_layer_from_the_top": [["Al3Os2", 30.0], ["Al3Os2", 14.2], ["Al3Os2", 11.7], ["Al3Os2", 14.2], ["Al3Os2", 30.0]]}, "structure_in_r²SCAN": {"repeat_A": [[4.3928, 0.0, 0.0], [2.1964, 7.0801, 0.0]], "currents'_directions": {"[1-10]": [1.0, 0.0, 0.0], "[1-1-1]": [0.296, 0.955, 0.0]}, "atoms_A": [["Os", 2.196, 1.441, 7.582], ["Os", 4.393, 5.639, 7.582], ["Al", 2.196, 4.274, 7.389], ["Al", 4.393, 2.807, 7.389], ["Al", 0.0, 0.0, 7.586], ["Os", 4.393, 1.552, 9.718], ["Os", 2.196, 5.528, 9.718], ["Al", 4.393, 4.29, 9.679], ["Al", 2.196, 2.79, 9.679], ["Al", 2.196, 0.0, 9.755], ["Os", 2.196, 1.531, 11.9], ["Os", 4.393, 5.549, 11.9], ["Al", 2.196, 4.293, 11.9], ["Al", 4.393, 2.787, 11.9], ["Al", 0.0, 0.0, 11.9], ["Os", 4.393, 1.552, 14.082], ["Os", 2.196, 5.528, 14.082], ["Al", 4.393, 4.29, 14.121], ["Al", 2.196, 2.79, 14.121], ["Al", 2.196, 0.0, 14.045], ["Os", 2.196, 1.441, 16.218], ["Os", 4.393, 5.639, 16.218], ["Al", 2.196, 4.274, 16.411], ["Al", 4.393, 2.807, 16.411], ["Al", 0.0, 0.0, 16.214]]}, "run_times": ["r²SCAN relaxation of a bulk crystal, in VASP, 2 runs (5 atoms): 570 to 587 s each on 16 vCPUs (AMD EPYC, Intel Xeon).", "r²SCAN bands of a bulk crystal, in VASP (5 atoms): 2,963 s on 32 vCPUs (AMD EPYC).", "PBEsol relaxation of a bulk crystal, in VASP, 2 runs (5 atoms): 87 to 147 s each on 16 vCPUs (AMD EPYC).", "PBEsol bands of a bulk crystal, in VASP (5 atoms): 611 s on 32 vCPUs (AMD EPYC).", "RPBE relaxation of a bulk crystal, in VASP, 2 runs (5 atoms): 107 to 230 s each on 16 vCPUs (AMD EPYC).", "RPBE bands of a bulk crystal, in VASP (5 atoms): 566 s on 32 vCPUs (AMD EPYC).", "PBEsol bands with spin–orbit coupling of a bulk crystal, in VASP (5 atoms): 3,142 s on 32 vCPUs (Intel Xeon).", "PBEsol relaxation of a film, in VASP, 2 runs (25 atoms): 517 to 701 s each on 32 vCPUs (AMD EPYC).", "r²SCAN relaxation of a film, in VASP (25 atoms): 984 s on 32 vCPUs (Intel Xeon).", "r²SCAN single point of a film, in VASP, 2 runs (25 atoms): 797 to 1,035 s each on 32 vCPUs (AMD EPYC).", "r²SCAN bands of a film, in VASP (25 atoms): 1,459 s on 32 vCPUs (Intel Xeon).", "r²SCAN single point of a bulk crystal, in VASP (5 atoms): 930 s on 16 vCPUs (Intel Xeon).", "PBEsol bands of a film, in VASP (25 atoms): 695 s on 32 vCPUs (Intel Xeon).", "PBEsol single point of a bulk crystal, in VASP (5 atoms): 348 s on 16 vCPUs (Intel Xeon).", "RPBE bands of a film, in VASP (25 atoms): 773 s on 32 vCPUs (AMD EPYC).", "RPBE single point of a bulk crystal, in VASP (5 atoms): 496 s on 16 vCPUs (AMD EPYC).", "PBEsol bands with spin–orbit coupling of a film, in VASP (25 atoms): 1,687 s on 32 vCPUs (AMD EPYC)."]}